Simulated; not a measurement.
{"formula": "La4InSbS9", "space_group": "P4_12_12", "property": "a calculation that gave no result", "of": "relaxed structure and ground state", "method": {"name": "vdW-DF-cx", "program": "VASP 6.6.1", "in_general": "The crystal is relaxed with density functional theory in VASP, a plane-wave PAW code, using vdW-DF-cx, a nonlocal van der Waals functional, with spin. DFT starts from a learned potential's guess (PET-MAD or PET-OMat) where that lies near the starting structure, and from the starting structure too where the guess goes far. A few collinear magnetic orders are tried wherever a moment survives, and the relaxation keeps the starting symmetry unless such an order lowers it. All this is at 0 K, for perfectly ordered crystals, without zero-point energy, spin–orbit coupling or a Hubbard U. VASP gives the energies, forces and stresses, and our own optimiser moves the atoms and the cell, with the stress corrected for the finite cutoff."}, "notes": ["Its times may leave out other runs that it had begun."], "structure": {"relaxed_in": null, "starting_structure": "a measured one from the Crystallography Open Database", "before_relaxation": {"space_group": "P4_12_12", "cell": {"a": 10.273, "c": 28.312}, "sites": [["La", "8b", 0.003, 0.2319, 0.1991], ["La", "8b", 0.0104, 0.3518, 0.0524], ["La", "8b", 0.0558, 0.729, 0.9082], ["La", "8b", 0.0597, 0.2759, 0.9116], ["In", "8b", 0.0129, 0.7966, 0.0472], ["Sb", "8b", 0.0072, 0.1386, 0.6942], ["S", "4a", 0.1834, 0.1834, 0], ["S", "4a", 0.8107, 0.8107, 0], ["S", "8b", 0.002, 0.6059, 0.0987], ["S", "8b", 0.0032, 0.4964, 0.7182], ["S", "8b", 0.0053, 0.986, 0.1022], ["S", "8b", 0.0075, 0.1763, 0.7883], ["S", "8b", 0.017, 0.8143, 0.8001], ["S", "8b", 0.1757, 0.7026, 0.6264], ["S", "8b", 0.1895, 0.2988, 0.1275], ["S", "8b", 0.194, 0.7945, 0.5035]]}}, "notes_on_the_results": {"notes": ["It was stopped before it finished."]}, "run_times": {"this_calculation": ["The learned potential PET-MAD, first guess at the structure, which DFT may not use (120 atoms): 14 s on 4 vCPUs (Intel Xeon).", "VASP, vdW-DF-cx single point (120 atoms, 4 k-points, spin-polarised, light settings): 2.9 h on 32 vCPUs (AMD EPYC).", "The learned potential PET-OMat, finite-difference Hessian to precondition DFT's relaxation (120 atoms): 32 s on 4 vCPUs (AMD EPYC).", "VASP, vdW-DF-cx relaxation, unfinished (120 atoms, 4 k-points): 10 h on 32 vCPUs (AMD EPYC).", "Together these used 414 vCPU-hours."]}}